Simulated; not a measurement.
{"material": "amorphous SiO₂/largely crystalline HfO₂ with an oxide layer of 75% Po and 25% Ga", "family": "dipole layers between amorphous silica and largely crystalline hafnia", "design": {"dopant": "Po", "codopant": "Ga", "share": 25}, "added_cations_1e14_per_cm2": {"Ga": 1.81, "Po": 5.44}, "method": "Learned potentials made this structure. NEP89 quenched the two films, and PET-MAD relaxed them, and then, with every mass set to 25 u, melted the middle of the stack at 5000 K, held it at 3200 K for 4.5 ps, cooled it to 1400 K in 9 ps and then to 100 K, and relaxed it. r²SCAN at 500 eV (PAW, Γ point, dipole correction) then relaxed it for up to 12 steps, towards 0.12 eV/Å. Atoms tagged 0 stayed where the potentials put them, and those tagged 2 moved as one body. The undoped stacks' and crystalline oxides' values were calculated beforehand in the DFT code, with the same PAW files. A threshold shift is the vacuum step of a blank, which is the same stack with a layer of HfO₂, less this stack's.", "check_against_measurements": "This method missed its check: for six elements, differences between mean shifts were 0.32 V off, where 0.25 was allowed and predicting no change gives 0.44. That supports a large change's direction, and not its size. The other quantities are unchecked. No measured shift was compared for Ga. No measured shift was compared for Po.", "limits": "There is no silicon channel, gate metal or fixed charge, and the layer was put at the interface by hand. The potentials have no explicit long-range electrostatics. PET-MAD's energies favour large dipoles more than r²SCAN's do, so it probably exaggerates differences between layers. The slab's free faces can set its gap. The melt's height is fixed by an assumed volume for each oxide, which the added thickness mostly repeats.", "note": "This is one small glass. Its step scatters from glass to glass by 0.6 to 1.2 V, depending on the layer, so only the mean of many is a prediction. A state's shares are as the DFT code divides it among the atoms, and another division would give other shares.", "zero_of_the_shifts": "The blank only adds HfO₂ to HfO₂, which should shift nothing, yet its vacuum step lies 0.26 ± 0.05 V from that of the stack with no layer, for an unknown cause. So the zero of these shifts is unsure by about that much, and those from the blank were mostly more negative than the measured ones.", "threshold_shift_of_all_cells_V": {"mean": -0.705, "standard_error": 0.066, "cells": 123, "mean_from_the_stack_with_no_layer": -0.446}, "r2SCAN": {"vacuum_step_hafnia_less_silica_eV": -0.057, "slab_gap_eV": 1.873, "highest_filled_state_shares": {"O": 0.95, "Si": 0.0, "Hf": 0.04, "Po": 0.01, "Ga": 0.01}, "lowest_empty_state_shares": {"O": 0.45, "Si": 0.02, "Hf": 0.01, "Po": 0.51, "Ga": 0.0}, "threshold_shift_V": -1.797, "largest_force_left_eV_per_angstrom": 0.406, "dopants": {"Ga": {"effective_coordination_number": 4.05, "oxygen_bond_angstrom": 1.879, "share_of_its_oxygens_on_Si": 0.29, "share_of_its_oxygens_on_Hf": 0.57}, "Po": {"effective_coordination_number": 4.04, "oxygen_bond_angstrom": 2.119, "share_of_its_oxygens_on_Si": 0.42, "share_of_its_oxygens_on_Hf": 0.65}}, "Si_O_Si_bridges": 39, "oxygens_on_one_Si": 18, "O_O_bonds": 0}, "structure_from_the_learned_potentials": {"cell_angstrom": [10.5, 10.5, 29.0], "elements": "O O O O O O O O O O Si O O Si O Si O Si Si Si O O Si O Si Si O O O O O O O O O Si Si Si Si O O O O Si Si Si Si O O O O O O Si O Si Si Si O Si Si O O O Si O O O O O O O Hf O O Hf O O O Hf Hf O Hf O Hf Hf Hf Hf O Hf O O Hf O O O Hf Hf Hf O O O O O O O O O O O O Hf Hf O Hf Hf O O O Hf O O Hf O O O O O Hf O O O O O O Hf O O Hf O O O O Hf O O O O O O O O Po O O O O O Ga Po Ga Po Po O Po O Po", "tags": "00000010100110011001011100111000000101111111001101010010101110101011111111121122221111221121212211222221111222121122121111112121212212212211222211111111111111111111111", "positions_angstrom": [[5.554, 1.892, 6.012], [6.562, 4.452, 5.503], [10.26, 9.547, 7.449], [0.335, 1.472, 8.568], [4.855, 10.169, 7.376], [3.696, 0.195, 5.035], [8.244, 4.446, 11.481], [0.95, 10.071, 5.122], [9.557, 6.167, 15.419], [6.982, 8.707, 7.477], [5.445, 3.518, 6.306], [5.819, 8.835, 17.183], [6.974, 0.655, 11.25], [2.313, 3.588, 5.939], [0.058, 5.784, 7.714], [4.695, 6.504, 9.462], [2.522, 5.368, 11.966], [0.138, 5.9, 6.1], [1.889, 1.726, 8.171], [3.976, 0.478, 14.523], [4.656, 7.613, 8.281], [3.895, 7.22, 10.739], [9.186, 5.228, 14.189], [5.97, 9.257, 9.776], [2.177, 0.62, 5.496], [10.296, 10.442, 8.778], [7.935, 3.574, 9.18], [1.521, 9.844, 16.656], [9.306, 2.094, 10.962], [8.821, 9.131, 5.418], [3.919, 3.954, 5.848], [5.776, 3.847, 7.896], [0.394, 7.495, 5.75], [2.238, 0.575, 7.104], [6.264, 9.827, 5.236], [5.761, 10.006, 11.194], [7.304, 8.705, 5.864], [2.398, 4.615, 13.399], [10.468, 5.815, 9.341], [9.575, 6.098, 12.821], [8.82, 0.043, 9.466], [1.657, 3.208, 12.925], [3.371, 1.549, 15.627], [2.692, 6.087, 10.576], [7.601, 5.665, 5.946], [6.919, 4.729, 8.7], [8.566, 0.616, 10.963], [4.264, 0.111, 11.067], [7.612, 5.646, 7.568], [3.521, 5.334, 9.359], [9.173, 5.46, 5.499], [0.547, 8.708, 14.457], [2.057, 3.175, 7.487], [10.387, 9.056, 5.906], [0.73, 9.656, 9.89], [5.102, 0.3, 5.892], [6.711, 7.854, 13.318], [5.566, 8.991, 8.242], [1.257, 6.569, 9.993], [1.93, 9.033, 15.302], [9.026, 3.557, 10.358], [7.103, 7.134, 5.409], [6.009, 9.07, 12.474], [1.957, 2.213, 5.073], [8.506, 6.074, 11.607], [1.336, 4.87, 5.589], [4.385, 1.418, 13.276], [7.191, 6.875, 12.055], [3.861, 4.151, 13.946], [9.171, 6.503, 10.144], [2.793, 1.631, 9.478], [9.409, 10.218, 12.081], [9.304, 8.318, 15.735], [0.077, 9.087, 19.11], [7.914, 10.09, 19.46], [1.338, 7.287, 22.432], [1.608, 7.164, 20.222], [2.281, 6.074, 17.967], [8.338, 5.922, 23.908], [10.088, 4.622, 23.537], [4.84, 2.038, 22.435], [4.84, 5.919, 23.904], [2.511, 5.362, 19.878], [1.71, 5.553, 14.49], [0.938, 5.529, 16.379], [6.654, 0.232, 16.285], [6.586, 9.871, 23.534], [6.591, 4.626, 23.535], [1.07, 4.05, 19.988], [6.371, 8.495, 19.249], [6.586, 8.398, 22.142], [5.607, 7.187, 14.327], [1.337, 2.036, 22.436], [3.067, 9.447, 18.809], [1.337, 8.727, 23.957], [8.336, 0.669, 23.912], [10.47, 2.169, 13.526], [3.322, 0.587, 19.834], [10.086, 9.873, 23.535], [3.089, 3.148, 22.151], [10.088, 3.148, 22.149], [8.335, 8.728, 23.954], [4.841, 3.478, 23.962], [0.403, 7.486, 16.905], [5.248, 10.168, 15.006], [0.488, 1.314, 15.116], [6.58, 2.097, 15.392], [4.834, 0.669, 23.907], [10.088, 8.398, 22.145], [3.088, 8.399, 22.145], [2.901, 7.879, 15.965], [8.337, 7.286, 22.43], [6.63, 1.223, 19.756], [4.796, 1.921, 20.42], [4.837, 7.287, 22.43], [3.089, 4.622, 23.537], [4.329, 4.613, 19.602], [1.339, 5.918, 23.905], [8.325, 7.726, 17.549], [6.261, 5.352, 19.807], [7.997, 8.207, 14.201], [8.539, 2.022, 20.337], [9.906, 0.322, 19.787], [8.461, 1.908, 13.378], [8.339, 3.479, 23.962], [10.06, 3.895, 14.318], [10.085, 5.87, 21.95], [8.391, 4.998, 19.594], [8.338, 2.036, 22.437], [5.138, 7.198, 20.34], [1.337, 3.476, 23.965], [3.08, 0.62, 21.95], [6.483, 3.378, 19.154], [3.088, 5.871, 21.951], [10.084, 0.62, 21.952], [1.732, 8.169, 18.351], [4.837, 8.727, 23.958], [6.585, 0.621, 21.951], [9.807, 3.527, 19.284], [6.141, 6.479, 18.176], [1.335, 0.668, 23.909], [6.59, 5.87, 21.947], [6.591, 3.149, 22.148], [3.086, 9.874, 23.535], [3.324, 2.001, 18.351], [10.164, 4.645, 17.666], [1.414, 0.842, 12.155], [8.481, 10.061, 16.167], [4.83, 4.126, 16.777], [10.406, 4.26, 9.88], [1.914, 3.623, 16.315], [5.301, 10.031, 19.866], [0.782, 9.403, 11.941], [6.127, 5.745, 9.698], [7.612, 4.768, 14.216], [2.783, 9.906, 14.19], [6.053, 1.188, 17.856], [1.327, 1.098, 20.224], [4.812, 3.161, 18.347], [3.235, 1.852, 11.51], [3.667, 3.451, 15.634], [1.503, 1.58, 16.93], [6.778, 2.955, 13.646], [10.022, 1.744, 18.296], [5.001, 7.111, 16.353], [7.944, 7.449, 20.265], [9.399, 6.815, 18.966]]}, "structure_after_r2SCAN": {"cell_angstrom": [10.5, 10.5, 29.0], "elements": "O O O O O O O O O O Si O O Si O Si O Si Si Si O O Si O Si Si O O O O O O O O O Si Si Si Si O O O O Si Si Si Si O O O O O O Si O Si Si Si O Si Si O O O Si O O O O O O O Hf O O Hf O O O Hf Hf O Hf O Hf Hf Hf Hf O Hf O O Hf O O O Hf Hf Hf O O O O O O O O O O O O Hf Hf O Hf Hf O O O Hf O O Hf O O O O O Hf O O O O O O Hf O O Hf O O O O Hf O O O O O O O O Po O O O O O Ga Po Ga Po Po O Po O Po", "tags": "00000010100110011001011100111000000101111111001101010010101110101011111111121122221111221121212211222221111222121122121111112121212212212211222211111111111111111111111", "positions_angstrom": [[5.554, 1.892, 6.012], [6.562, 4.452, 5.503], [10.26, 9.547, 7.449], [0.335, 1.472, 8.568], [4.855, 10.169, 7.376], [3.696, 0.195, 5.035], [8.471, 4.578, 11.561], [0.95, 10.071, 5.122], [10.241, 6.612, 15.255], [6.982, 8.707, 7.477], [5.445, 3.518, 6.306], [6.413, 9.351, 17.149], [6.928, 0.661, 11.225], [2.313, 3.588, 5.939], [0.058, 5.784, 7.714], [4.719, 6.488, 9.435], [2.699, 4.967, 11.759], [0.138, 5.9, 6.1], [1.889, 1.726, 8.171], [4.421, 0.942, 14.413], [4.656, 7.613, 8.281], [3.922, 7.097, 10.758], [9.684, 5.65, 14.107], [5.926, 9.271, 9.787], [2.177, 0.62, 5.496], [10.296, 10.442, 8.778], [7.903, 3.62, 9.284], [1.987, 10.393, 16.539], [9.208, 2.107, 10.977], [8.821, 9.131, 5.418], [3.919, 3.954, 5.848], [5.776, 3.847, 7.896], [0.394, 7.495, 5.75], [2.238, 0.575, 7.104], [6.264, 9.827, 5.236], [5.756, 9.973, 11.251], [7.304, 8.705, 5.864], [2.846, 4.656, 13.379], [10.516, 5.794, 9.328], [9.875, 6.473, 12.651], [8.8, 0.067, 9.419], [2.198, 3.11, 13.274], [3.91, 2.041, 15.516], [2.762, 5.937, 10.514], [7.601, 5.665, 5.946], [6.919, 4.729, 8.7], [8.507, 0.625, 10.913], [4.206, -0.025, 11.227], [7.612, 5.646, 7.568], [3.57, 5.321, 9.214], [9.173, 5.46, 5.499], [0.815, 9.296, 14.351], [2.057, 3.175, 7.487], [10.387, 9.056, 5.906], [0.723, 9.684, 9.902], [5.102, 0.3, 5.892], [6.972, 7.946, 13.4], [5.566, 8.991, 8.242], [1.317, 6.472, 10.021], [2.258, 9.551, 15.165], [9.054, 3.588, 10.402], [7.103, 7.134, 5.409], [6.125, 9.049, 12.508], [1.957, 2.213, 5.073], [8.691, 6.222, 11.58], [1.336, 4.87, 5.589], [4.792, 1.738, 13.039], [7.376, 6.95, 12.109], [4.393, 4.44, 13.849], [9.228, 6.545, 10.05], [2.809, 1.646, 9.473], [9.303, 10.177, 12.013], [9.653, 8.729, 15.672], [0.712, 9.753, 19.0], [8.678, 10.803, 19.512], [2.076, 8.107, 22.301], [2.291, 7.938, 20.052], [3.113, 6.844, 17.854], [9.076, 6.742, 23.776], [10.827, 5.442, 23.405], [5.579, 2.858, 22.304], [5.579, 6.739, 23.773], [3.265, 6.166, 19.812], [2.196, 5.829, 14.254], [1.721, 6.23, 16.229], [7.094, 0.634, 16.124], [7.325, 10.691, 23.403], [7.329, 5.446, 23.404], [1.895, 4.788, 19.934], [7.121, 9.293, 19.14], [7.325, 9.218, 22.011], [6.021, 7.259, 14.532], [2.076, 2.856, 22.305], [3.724, 10.232, 18.535], [2.075, 9.547, 23.826], [9.074, 1.489, 23.78], [10.788, 2.389, 13.724], [4.112, 1.298, 19.688], [10.824, 10.693, 23.404], [3.827, 3.968, 22.019], [10.827, 3.968, 22.017], [9.073, 9.548, 23.823], [5.58, 4.298, 23.83], [0.821, 8.035, 16.935], [5.645, 10.554, 14.878], [0.747, 1.973, 15.473], [6.596, 2.656, 15.349], [5.573, 1.489, 23.776], [10.827, 9.218, 22.014], [3.826, 9.219, 22.014], [2.998, 8.198, 15.691], [9.076, 8.106, 22.298], [7.377, 1.989, 19.64], [5.536, 2.707, 20.276], [5.576, 8.107, 22.299], [3.828, 5.442, 23.406], [5.097, 5.412, 19.572], [2.077, 6.738, 23.774], [8.907, 8.466, 17.579], [7.124, 6.051, 19.746], [8.318, 8.382, 14.177], [9.295, 2.794, 20.192], [10.619, 1.044, 19.723], [8.744, 2.205, 13.612], [9.077, 4.299, 23.83], [10.505, 4.29, 13.927], [10.824, 6.69, 21.818], [9.171, 5.671, 19.587], [9.077, 2.856, 22.305], [5.928, 7.942, 20.113], [2.076, 4.296, 23.833], [3.819, 1.44, 21.819], [7.198, 4.086, 18.945], [3.826, 6.691, 21.819], [10.822, 1.44, 21.82], [2.407, 8.924, 18.103], [5.576, 9.547, 23.827], [7.324, 1.441, 21.819], [10.598, 4.308, 19.224], [6.95, 6.874, 17.924], [2.073, 1.488, 23.778], [7.328, 6.69, 21.816], [7.329, 3.969, 22.016], [3.825, 10.694, 23.404], [4.146, 2.703, 18.173], [11.018, 5.391, 17.62], [1.327, 0.919, 12.194], [8.91, 10.539, 15.775], [5.307, 4.992, 16.691], [10.426, 4.231, 9.836], [2.564, 4.201, 16.307], [5.998, 10.775, 19.795], [0.691, 9.495, 11.954], [6.154, 5.752, 9.705], [8.121, 5.179, 14.345], [3.132, 10.462, 14.116], [7.012, 1.621, 17.755], [2.091, 1.716, 19.972], [5.453, 4.008, 18.354], [3.267, 1.786, 11.542], [4.342, 3.884, 15.615], [2.108, 2.188, 16.988], [7.185, 3.449, 13.667], [10.797, 2.486, 18.203], [5.525, 7.361, 16.566], [8.625, 8.136, 20.158], [10.178, 7.638, 18.918]]}, "run_times": ["melt and quench of 2 cells with the learned potential PET-MAD, 64 runs (167 atoms): 2,151 to 11,276 s each on 4 vCPUs (AMD EPYC, Intel Xeon).", "r²SCAN relaxation, 127 runs (167 atoms): 520 to 3,984 s each on 16 vCPUs (AMD EPYC, Intel Xeon).", "HSE06 single point, 4 runs (167 atoms): 663 to 1,108 s each on 16 vCPUs (AMD EPYC, Intel Xeon)."]}